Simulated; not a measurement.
{"formula": "Sc8Fe2Au", "space_group": "C2/m", "property": "magnetic ground state among collinear orders", "method": {"name": "r²SCAN", "program": "dft", "known_error": "On metals of V to Ni other than oxides and halides in our tests, it told rightly whether a magnet has a net moment or is an antiferromagnet in 82 of 96, made strong magnets' net moments 14% too large on average, and gave moments to 13 of 22 that have no magnetic order. Its competing phases and elements may have used any of our builds. Put on one zero, their energies agreed within 0.13 meV per atom in nine of ten, but about one magnetic run in fifty ended in another state."}, "notes": ["The moments are spins alone, and a site's is that within a sphere whose radius is about 0.4 of its atom's shortest bond.", "A label such as Sc2 counts that element's sites, in the structure's order.", "The values with spin–orbit coupling rest on a further run, with no atom moved and the spins started along c. All the others leave it out.", "r²SCAN puts the magnetic metals Cr, Fe and Co too low in energy beside many of their compounds, so one that has been made can seem unstable, most of all where that element is among its competing phases.", "Plain r²SCAN's moments in the antiferromagnetic metals that we tested were about right where the measured ones are large, but 1 to 2 μB too high where those are about 2 μB or less. Plain r²SCAN also gives moments, small or large, to many metals that have no magnetic order."], "caution": "Some of these results are doubtful; see the notes after them.", "structure": {"cell": {"a": 8.017, "b": 12.107, "c": 4.955, "beta": 105.76}, "sites": [["Sc", "4g", 0, 0.234, 0], ["Sc", "4i", 0.3725, 0, 0.1918], ["Sc", "8j", 0.1974, 0.1321, 0.5888], ["Fe", "4h", 0, 0.3151, 0.5], ["Au", "2a", 0, 0, 0]], "relaxed_in": "r²SCAN", "starting_structure": "a calculated one from the Alexandria database"}, "values": {"magnetic_order": "antiferromagnetic", "kind_of_order_is_decided_in_this_method": true, "net_moment_μB_per_formula_unit": 0.0, "site_moments_μB": {"Sc2": [0.28, -0.28], "Sc3": [0.07, -0.07], "Fe": [1.94, -1.94]}, "with_spin_orbit": {"sizes_of_spin_moments_μB": {"Sc": {"from": 0.0, "to": 0.28}, "Fe": 1.93}}, "without_it_on_the_same_k_points": {"sizes_of_spin_moments_μB": {"Sc": {"from": 0.0, "to": 0.28}, "Fe": 1.94}}, "list_of_orders": [{"order": "the ground state's order (spins opposed in all of the Fe–Fe pairs at 4.34 Å, none at 4.36 Å and all at 4.97 Å)", "energy_meV_per_magnetic_atom": -22}, {"order": "spins opposed in none of the Fe–Fe pairs at 4.34 Å, none at 4.36 Å and all at 4.97 Å", "energy_meV_per_magnetic_atom": -16.6}, {"order": "spins opposed in half of the Fe–Fe pairs at 4.34 Å, none at 4.36 Å and all at 4.97 Å", "energy_meV_per_magnetic_atom": -14.1}, {"order": "spins opposed in none of the Fe–Fe pairs at 4.34 Å, all at 4.36 Å and all at 4.97 Å", "energy_meV_per_magnetic_atom": -2.7}, {"order": "parallel spins on Fe", "energy_meV_per_magnetic_atom": 0}]}, "ground_state": {"method": "r²SCAN", "program": "dft", "energy_above_hull_meV_per_atom": 162}, "notes_on_the_results": {"notes": ["By their coarse meshes of k-points, the list's energies can be several meV off.", "Spins are opposed in all of the Fe–Fe pairs at 4.31 Å and in none at 4.48 Å.", "This is the lowest state found from 18 collinear starts. The list's distances and energies, per Fe, are from rougher runs with fewer k-points, on the structure relaxed from parallel spins. With the two compared states relaxed and with the full k-points, this state lies 32 meV per Fe below the state whose large Fe spins are parallel. The list leaves out further states, from −1.1 up."]}}